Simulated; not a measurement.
{"formula": "Rb3CeSc2Te6", "space_group": "C2/m", "property": "magnetic ground state among collinear orders", "method": {"name": "r²SCAN+rVV10", "program": "dft", "known_error": "On compounds of Ce, Yb and the actinides in our tests, it told rightly whether a magnet has a net moment or is an antiferromagnet in 29 of 41, and gave moments to 30 of 43 that have no magnetic order. Its competing phases and elements may have used any of our builds. Put on one zero, their energies agreed within 0.13 meV per atom in nine of ten, but about one magnetic run in fifty ended in another state."}, "notes": ["The moments are spins alone, and a site's is that within a sphere whose radius is about 0.4 of its atom's shortest bond.", "r²SCAN leaves the 4f electron of trivalent Ce at the Fermi level, which can make an insulator a metal. A partly filled 4f shell has several states in r²SCAN, and a calculation can end in one that is up to 0.1 eV per atom above the lowest.", "The ground state leaves out spin–orbit coupling, which may narrow its gap.", "Beside the open 4f shell of trivalent Ce, Eu or Yb, the gap in r²SCAN+rVV10 usually opens at the 4f levels, and was 4 to 8 times too narrow in our tests on five oxides.", "The moment on Ce is the spin alone, without the orbital moment, which opposes the spin and is usually larger."], "caution": "Some of these results are doubtful; see the notes after them.", "structure": {"cell": {"a": 7.672, "b": 13.287, "c": 8.787, "beta": 106.99}, "sites": [["Rb", "2a", 0, 0, 0], ["Rb", "4g", 0, 0.3401, 0], ["Ce", "2d", 0, 0.5, 0.5], ["Sc", "4h", 0, 0.1675, 0.5], ["Te", "4i", 0.2111, 0, 0.6944], ["Te", "8j", 0.2429, 0.3232, 0.6974]], "relaxed_in": "r²SCAN+rVV10", "starting_structure": "a calculated one from the Alexandria database"}, "values": {"magnetic_order": "ferromagnetic", "kind_of_order_is_decided_in_this_method": false, "net_moment_μB_per_formula_unit": 1.0, "magnetisation_T": 0.027, "site_moments_μB": {"Ce": 1.04}, "list_of_orders": [{"order": "spins opposed in all of the Ce–Ce pairs at 7.67 Å and none at 8.79 Å", "energy_meV_per_magnetic_atom": -1.6}, {"order": "spins opposed in half of the Ce–Ce pairs at 7.67 Å and none at 8.79 Å", "energy_meV_per_magnetic_atom": -0.4}, {"order": "spins opposed in half of the Ce–Ce pairs at 7.67 Å and all at 8.79 Å", "energy_meV_per_magnetic_atom": -0.4}, {"order": "spins opposed in none of the Ce–Ce pairs at 7.67 Å and all at 8.79 Å", "energy_meV_per_magnetic_atom": 0.0}, {"order": "parallel spins", "energy_meV_per_magnetic_atom": 0}]}, "ground_state": {"method": "r²SCAN+rVV10", "program": "dft", "energy_above_hull_meV_per_atom": 14}, "notes_on_the_results": {"notes": ["By their coarse meshes of k-points, the list's energies can be several meV off.", "The magnetic order is undecided, since the lowest states are too close to rank with confidence. One of them has opposed spins and no net moment, and the values are for another. The spins lie 7.7 Å or more apart and hardly couple, so they would be paramagnetic at all but the lowest temperatures.", "This is the lowest state found from seven collinear starts. The list's distances and energies, per Ce, are from rougher runs with fewer k-points, on the structure relaxed from parallel spins. With the full k-points, and relaxed only where that promised a gain, the best other state lies 0.1 meV per Ce higher. The list leaves out further states, from +0.1 up.", "Its bands and formation energy have no values with spin–orbit coupling, since the further runs for that didn't find the crystal's magnetic state again.", "The sizes of their spin moments in μB with the coupling, and in brackets without it, are: Ce 1.03 (1.04), net 0.99 (1.00) per formula unit."]}}